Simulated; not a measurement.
{"formula": "Ge", "space_group": "Fd-3m", "property": "the thermal expansion, the Grüneisen parameter, and the volume and bulk modulus when warm", "method": {"name": "quasi-harmonic phonons, starting from the crystal as relaxed in r²SCAN", "program": "The DFT code; the learned potential PET-OMAD; the learned potential PET-MAD; the learned potential PET-OMat", "settings": {"functional": "r2SCAN", "axes": false}, "run_in": "r²SCAN", "by_quantity": ["bulk modulus: r²SCAN, Reuss's bound at 300 K", "Grüneisen parameter, linear thermal expansion: r²SCAN, quasi-harmonic to first order, at 300 K", "heat capacity: r²SCAN, quasi-harmonic to first order, at constant pressure, with the electrons' part, if any, at 300 K", "mean linear thermal expansion: r²SCAN, quasi-harmonic to first order"], "in_general": "Phonons at a few wavevectors are calculated with the crystal pulled and pushed, after relaxing it in the chosen functional. Grüneisen's relation gives the expansion, at the volume of 0 K. Further anharmonicity and magnetic disorder are left out. For 50 simple crystals at 300 K, PBEsol and r²SCAN were typically 5–10% off measurement, and one time in ten a quarter off (Adachi, 2009; Corruccini and Gniewek, 1961; others). The DFT code gives the forces and stresses. Our own scripts take the compliance and the phonons by finite differences, and sum over the modes. Learned potentials, on structures that they relaxed, usually guide the choice of wavevectors and swelling.", "caveats": ["Learned potentials only chose its wavevectors and screened its stability.", "This first-order formula was chosen here over the full quasi-harmonic one because it matched measured expansions better, and this crystal may have been among those compared."]}, "caution": "Some of these results are doubtful; see the notes after them.", "values": {"mean_linear_thermal_expansion_at_300_K_by_r²SCAN_in_10⁻⁶/K": 6.4, "mean_linear_thermal_expansion_from_300_to_1000_K_by_r²SCAN_in_10⁻⁶/K": 7.0, "mean_Grüneisen_parameter_at_300_K_by_r²SCAN": 0.81, "thermal_pressure_coefficient_at_300_K_by_r²SCAN_in_MPa/K": 1.35, "Reuss_bulk_modulus_at_300_K_by_r²SCAN_in_GPa": "69.1 (and 71.3 at 0 K without vibrations)", "heat_capacity_at_constant_pressure_at_300_K_by_r²SCAN_in_J/(K·mol_of_atoms)": 23.1, "volume_at_300_K_with_vibrations_by_r²SCAN_in_Å³_per_atom": "22.98 (and 22.82 without them)", "mean_linear_thermal_expansion_at_300_K_in_the_full_quasi-harmonic_approximation_by_r²SCAN_in_10⁻⁶/K": 6.6, "share_of_the_positive_part_of_the_expansion_at_300_K_that_modes_with_a_negative_Grüneisen_parameter_cancel_by_r²SCAN_in_%": 7}, "structure": {"origin_choice": 2, "cell": {"a": 5.673}, "sites": [["Ge", "8a", 0.125, 0.125, 0.125]], "relaxed_in": "r²SCAN", "starting_structure": "a measured one from the Crystallography Open Database"}, "notes_on_the_results": {"notes": ["Thermal expansion, quasi-harmonic to first order, in the DFT code with r²SCAN. The phonons are frozen waves at 6 special wavevectors, in supercells of up to 12 atoms, with the crystal pulled and pushed by up to 0.8%. The wavevectors were chosen by the learned potentials PET-OMAD and PET-MAD, which give 5.8 and 7.9 × 10⁻⁶/K for the mean coefficient, on structures that the potentials relaxed and DFT didn't. In our tests such a set typically missed a denser one's mean coefficient by 1%, and one time in ten by 4%.", "At 300 K the mean linear coefficient is 6.4 × 10⁻⁶/K. The mean coefficient is 2.8 at 100 K, 5.6 at 200 K, 6.7 at 400 K, 6.9 at 500 K, 7.0 at 700 K, 7.1 at 1000 K and 7.2 at 1300 K, and averages 7.0 from 300 to 1000 K. The modes and the stiffness are kept as at 0 K, so a real crystal's coefficient usually rises further when hot.", "At 300 K the coefficient is the mean Grüneisen parameter, 0.81, times the heat capacity, 1.67 J/(K cm³), over three times the bulk modulus, 70.1 GPa by Reuss's bound, all at the volume that zero-point motion gives at 0 K. The first two multiply to the thermal pressure coefficient, by which the pressure rises at fixed volume: 1.35 MPa/K. The full quasi-harmonic approximation, which lets the crystal soften as it swells and here, as a simplification, takes each frequency as a straight line in the strain, gives 6.6 × 10⁻⁶/K, and in insulators tends to overshoot.", "The lowest third of the modes, at 86 cm⁻¹ on average, have a Grüneisen parameter of 0.00, and add 0.0 × 10⁻⁶/K to the mean coefficient. For the middle third (208 cm⁻¹) those are 1.18 and 3.1, and for the highest (275 cm⁻¹) 1.33 and 3.3. In our test, a finer set of wavevectors typically moved such a parameter by under 0.1, but by up to 0.4, and a frequency by up to 6%. Modes with a negative Grüneisen parameter cancel 7% of what the rest adds.", "Zero-point motion changes the static crystal's volume by +0.38%, and warming to 300 K by a further +0.34%, which makes 22.98 Å³ per atom. That takes the bulk modulus from the static crystal's 71.3 GPa to 69.1. The heat capacity at 300 K is 23.0 J/(K·mol of atoms) at constant volume, and 23.1 at constant pressure.", "The calculated modes' frequencies follow, in cm⁻¹ at the volume of 0 K, with each one's Grüneisen parameter under an even pressure in brackets. At q = (1/6, 1/6, 1/6), which stands for 7.4% of the zone: 2 × 43 (0.18), 92 (1.29), 2 × 288 (1.13), 289 (1.05). At L, which stands for 3.7% of the zone: 2 × 64 (−0.88), 222 (0.56), 235 (1.69), 2 × 281 (1.27). At q = (1/2, 1/6, 1/6), which stands for 22.2% of the zone: 72 (−0.16), 87 (0.41), 144 (1.14), 264 (1.27), 273 (1.32), 281 (1.17). At q = (1/2, 1/2, 1/6), which stands for 22.2% of the zone: 76 (−0.28), 98 (0.35), 176 (1.01), 240 (1.37), 274 (1.31), 280 (1.32). At q = (5/6, 1/6, 1/6), which stands for 22.2% of the zone: 83 (−0.72), 105 (0.00), 197 (1.17), 240 (1.24), 265 (1.49), 272 (1.42). At q = (5/6, 1/2, 1/6), which stands for 22.2% of the zone: 98 (0.01), 116 (0.26), 188 (1.05), 218 (1.42), 268 (1.43), 272 (1.48). Here q is in the reciprocal axes of the conventional cell.", "In DFT the crystal is stable at the wavevectors that were calculated, near the volume that zero-point motion gives it, and hasn't been tested elsewhere. It is stable throughout the zone in the learned potentials PET-OMAD, PET-MAD and PET-OMat, on structures that the potentials relaxed and DFT didn't. Left out are defects, melting and other changes of phase, and any anharmonicity beyond the modes' shift with strain."], "on_the_method": {"caveats": ["The wavevectors were chosen by the learned potentials PET-OMAD and PET-MAD, which give 5.8 and 7.9 × 10⁻⁶/K for the mean coefficient, on structures that the potentials relaxed and DFT didn't. In our tests such a set typically missed a denser one's mean coefficient by 1%, and one time in ten by 4%.", "For the middle third (208 cm⁻¹) those are 1.18 and 3.1, and for the highest (275 cm⁻¹) 1.33 and 3.3. In our test, a finer set of wavevectors typically moved such a parameter by under 0.1, but by up to 0.4, and a frequency by up to 6%."]}}, "run_times": {"this_calculation": ["The learned potential PET-OMAD, relaxation, and quasi-harmonic phonons in supercells (2-atom unit cell): 14 s on 4 vCPUs (Intel Xeon).", "The learned potential PET-MAD, relaxation, and quasi-harmonic phonons in supercells (2-atom unit cell): 16 s on 4 vCPUs (Intel Xeon).", "The learned potential PET-OMat, relaxation, and quasi-harmonic phonons in supercells (2-atom unit cell): 13 s on 4 vCPUs (AMD EPYC).", "r²SCAN single point, 8 runs: from 1 s (2 atoms, 10×10×10 k-mesh) to 22 s (4 atoms, 500 k-points) on 4 vCPUs (Intel Xeon), summing to 53 s.", "r²SCAN single point, 18 runs (12 atoms): from 21 s to 98 s (both of those: 200 k-points) on 16 vCPUs (Intel Xeon), summing to 15 min.", "Together these used 4.2 vCPU-hours."]}}